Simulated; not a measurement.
{"formula": "BaAgScS3", "space_group": "P2_1/m", "property": "phonon spectrum", "method": {"name": "harmonic phonons by finite displacements in r²SCAN", "program": "The DFT code for the forces and phonopy 4.13 for the interpolation, with our own scripts for the force constants and sums", "known_error": "In our tests of r²SCAN on insulators without moments, the highest optical frequency at Γ, without any longitudinal shift, was typically 1.3% from the measured one (91 crystals) and the entropy at 298 K 1.2% (62), with nine in ten within about 6 and 4%, but one soft polar mode was 30% too low."}, "notes": ["The force constants are from frozen waves at 8 distinct wavevectors, on a superlattice that is at least 8 Å across.", "The LO–TO splitting is from Born charges and ε∞ found by perturbation theory with r²SCAN.", "The optical frequencies at Γ are without the shift of the longitudinal modes.", "On a superlattice under 10 Å across the displacements may be off by 5% or more, since it has few of the long waves on which they rest.", "The sums over the modes are given whether or not the crystal survives to each temperature, and leave out anharmonicity and thermal expansion.", "An instability between the calculated wavevectors could be missed, as could a weak one to a uniform strain.", "The Debye temperature is that of a Debye spectrum with the same mean frequency, and can lie far from the usual one, which rests on the sound waves.", "The dispersion's lines are in the reciprocal axes of the conventional cell, and run from Γ up to the wave that doubles the primitive cell. A point with * is interpolated, which is least sure for the lowest branches, and can make a real mode imaginary. At ζ = 0 the longitudinal modes have their shift for that direction. On a superlattice under 10 Å across, a low mode with * can be off by half or more, as one was in our test of HfVGe.", "Wavevectors q are in the reciprocal axes of the conventional cell.", "The remaining notes are on the crystal's structure and ground state.", "r²SCAN puts Cu's and Ag's filled d levels too high, so such a compound's gap is typically 0.6 to 1.1 eV too narrow, and can close."], "structure": {"cell": {"a": 8.046, "b": 4.003, "c": 9.129, "beta": 107.89}, "sites": [["Ag", "2e", 0.0951, 0.25, 0.0954], ["Ba", "2e", 0.2246, 0.25, 0.756], ["Sc", "2e", 0.6778, 0.25, 0.6514], ["S", "2e", 0.111, 0.25, 0.3723], ["S", "2e", 0.542, 0.25, 0.3586], ["S", "2e", 0.731, 0.25, 0.9525]], "relaxed_in": "r²SCAN", "starting_structure": "a calculated one from the Open Quantum Materials Database"}, "values": {"has_imaginary_modes": false, "highest_frequency_cm-1": 349, "optical_frequencies_at_gamma_cm-1": [48, 54, 63, 63, 68, 88, 88, 102, 103, 110, 117, 122, 140, 152, 162, 170, 171, 185, 196, 207, 208, 219, 227, 231, 236, 247, 249, 266, 271, 289, 292, 299, 304], "highest_longitudinal_frequency_at_gamma_cm-1": 349, "frequencies_at_zone_boundary_cm-1": {"q = (1/2, 0, 1/2)": [24, 45, 53, 56, 62, 66, 68, 69, 89, 94, 102, 111, 115, 116, 119, 140, 147, 166, 168, 173, 185, 197, 209, 209, 220, 227, 235, 235, 240, 243, 269, 275, 295, 305, 311, 336], "q = (0, 1/2, 0)": [33, 33, 54, 54, 70, 70, 84, 84, 106, 106, 111, 111, 146, 146, 157, 157, 181, 181, 189, 189, 199, 199, 210, 210, 230, 230, 248, 248, 251, 251, 272, 272, 283, 283, 293, 293], "q = (0, 0, 1/2)": [34, 40, 43, 49, 58, 62, 67, 70, 82, 92, 92, 104, 113, 119, 123, 140, 146, 163, 170, 175, 184, 206, 207, 218, 220, 231, 233, 236, 250, 259, 265, 277, 293, 298, 301, 343], "q = (0, 1/2, 1/2)": [35, 35, 55, 55, 70, 70, 82, 82, 104, 104, 110, 110, 149, 149, 157, 157, 175, 175, 195, 195, 198, 198, 208, 208, 227, 227, 247, 247, 256, 256, 272, 272, 280, 280, 296, 296], "q = (1/2, 1/2, 1/2)": [37, 37, 55, 55, 69, 69, 86, 86, 107, 107, 111, 111, 151, 151, 157, 157, 180, 180, 192, 192, 195, 195, 209, 209, 229, 229, 249, 249, 253, 253, 273, 273, 278, 278, 293, 293], "q = (1/2, 1/2, 0)": [38, 38, 54, 54, 69, 69, 86, 86, 107, 107, 115, 115, 147, 147, 157, 157, 176, 176, 193, 193, 197, 197, 207, 207, 227, 227, 245, 245, 260, 260, 272, 272, 277, 277, 293, 293], "q = (1/2, 0, 0)": [44, 45, 46, 52, 61, 65, 70, 73, 76, 92, 104, 108, 110, 115, 123, 140, 145, 165, 168, 180, 182, 207, 208, 218, 228, 228, 232, 232, 251, 252, 268, 269, 290, 300, 317, 327]}, "dispersion_cm-1": {"(ζ, 0, 0)": {"ζ = 0": [0, 0, 0, 49, 54, 63, 63, 68, 88, 89, 102, 103, 116, 117, 122, 152, 154, 162, 171, 184, 185, 196, 207, 219, 227, 230, 231, 236, 247, 263, 266, 271, 289, 299, 301, 328], "ζ = 1/4*": [27, 30, 33, 52, 57, 62, 69, 69, 80, 95, 97, 107, 112, 119, 122, 145, 150, 164, 170, 181, 185, 202, 208, 218, 228, 229, 230, 235, 245, 259, 267, 270, 291, 296, 312, 328], "ζ = 1/2": [44, 45, 46, 52, 61, 65, 70, 73, 76, 92, 104, 108, 110, 115, 123, 140, 145, 165, 168, 180, 182, 207, 208, 218, 228, 228, 232, 232, 251, 252, 268, 269, 290, 300, 317, 327]}, "(0, ζ, 0)": {"ζ = 0": [0, 0, 0, 48, 54, 63, 63, 68, 88, 88, 102, 103, 110, 117, 122, 140, 152, 170, 171, 185, 190, 196, 208, 213, 227, 231, 236, 247, 249, 266, 271, 289, 292, 299, 304, 315], "ζ = 1/4*": [42, 43, 45, 57, 57, 67, 82, 84, 92, 93, 100, 112, 127, 143, 145, 155, 164, 177, 179, 190, 193, 198, 208, 220, 221, 236, 240, 245, 254, 257, 266, 269, 279, 288, 300, 313], "ζ = 1/2": [33, 33, 54, 54, 70, 70, 84, 84, 106, 106, 111, 111, 146, 146, 157, 157, 181, 181, 189, 189, 199, 199, 210, 210, 230, 230, 248, 248, 251, 251, 272, 272, 283, 283, 293, 293]}, "(0, 0, ζ)": {"ζ = 0": [0, 0, 0, 48, 54, 63, 63, 68, 88, 89, 102, 103, 117, 119, 122, 141, 152, 162, 171, 183, 185, 196, 207, 219, 227, 231, 236, 244, 247, 250, 271, 271, 289, 293, 299, 349], "ζ = 1/4*": [22, 25, 42, 46, 56, 59, 63, 69, 85, 89, 96, 109, 113, 121, 121, 140, 149, 162, 171, 181, 183, 201, 207, 218, 224, 229, 235, 238, 249, 257, 265, 276, 291, 295, 300, 346], "ζ = 1/2": [34, 40, 43, 49, 58, 62, 67, 70, 82, 92, 92, 104, 113, 119, 123, 140, 146, 163, 170, 175, 184, 206, 207, 218, 220, 231, 233, 236, 250, 259, 265, 277, 293, 298, 301, 343]}}, "density_of_states": {"bin_width_cm-1": 20, "percent_of_modes": [0, 3, 9, 7, 7, 8, 3, 7, 7, 8, 7, 8, 9, 7, 7, 3, 1, 0]}, "mean_frequency_cm-1": 170, "mean_frequency_by_element_cm-1": {"Ag": 91, "Ba": 84, "Sc": 193, "S": 218}, "debye_temperature_of_the_mean_frequency_K": 326, "widest_gap_cm-1": 0, "zero_point_energy_meV_per_atom": 31.6, "vibrational_free_energy_meV_per_atom": {"50 K": 31, "100 K": 26, "200 K": 6, "298 K": -25, "600 K": -162, "1000 K": -404}, "vibrational_entropy_J_per_K_mol_atoms": {"50 K": 4.6, "100 K": 12.5, "200 K": 25.6, "298 K": 34.6, "600 K": 51.5, "1000 K": 64.1}, "isochoric_heat_capacity_J_per_K_mol_atoms": {"50 K": 7.7, "100 K": 15.5, "200 K": 21.6, "298 K": 23.3, "600 K": 24.5, "1000 K": 24.8}, "isochoric_specific_heat_at_298_K_J_per_g_K": 0.362, "mean_on_site_force_constant_N_per_m": {"Ag": 74, "Ba": 67, "Sc": 110, "S": 96}, "rms_displacement_along_one_axis_at_298_K_Å": {"Ag": 0.14, "Ba": 0.107, "Sc": 0.093, "S": 0.099}, "rms_displacement_along_one_axis_at_0_K_Å": {"Ag": 0.049, "Ba": 0.041, "Sc": 0.048, "S": 0.053}, "rms_displacement_by_axis_at_298_K_Å": {"Ag": {"a": 0.167, "b": 0.133, "c": 0.113}, "Ba": {"a": 0.111, "b": 0.088, "c": 0.109}, "Sc": {"a": 0.095, "b": 0.092, "c": 0.093}, "S": {"a": 0.107, "b": 0.093, "c": 0.095}}}, "ground_state": {"method": "r²SCAN", "program": "dft", "energy_above_hull_meV_per_atom": 25, "magnetic_order": "none"}, "notes_on_the_results": {"notes": ["The zone's boundary is listed only where a wave doubles the cell. The softest mode there has 51% of its kinetic energy on Ag, 26% on S, 12% on Sc and 11% on Ba.", "The spectrum has no gap wider than 6 cm⁻¹."]}, "run_times": {"this_property": ["r²SCAN single point (12 atoms, 96 k-points): 18 s on 4 vCPUs (AMD EPYC).", "r²SCAN single point, 96 runs: from 9 s (12 atoms, 96 k-points) to 32 s (24 atoms, 48 k-points) on 16 vCPUs, summing to 31 min.", "r²SCAN DFPT permittivity and Born charges with their ground state (12 atoms, 80 k-points, further k-points of its own for the field's response): 54 s on 16 vCPUs (AMD EPYC).", "phonopy, phonon spectrum and thermal properties from given force constants (12 atoms): 6 s on 4 vCPUs (Intel Xeon).", "phonopy, phonon density of states from given force constants (12 atoms): 3 s on 4 vCPUs (Intel Xeon).", "phonopy, phonon dispersion from given force constants (12 atoms): 2 s on 4 vCPUs (Intel Xeon).", "Together these used 8.6 vCPU-hours."]}}